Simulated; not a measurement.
{"formula": "MgFeP2O7", "space_group": "P-1", "property": "band gap", "method": {"name": "HSE06, without phonons or spin–orbit coupling", "program": "dft", "known_error": "In our tests on 44 magnetic insulators of 3d metals, HSE06 missed the measured gap, mostly an edge of absorption, by 0.7 eV on average, and was usually too wide."}, "notes": ["Whether the gap is direct is judged in the zone of the magnetic cell, which is twice as large as the crystal's primitive cell and folds its bands.", "Excitations within a partly filled d shell can absorb light far below this gap.", "The remaining notes are on the crystal's structure and ground state.", "r²SCAN+U can choose the wrong magnetic order, or give one to a crystal that really has none."], "caution": "The crystal's structure or ground state is in some doubt; see the notes after the results.", "structure": {"cell": {"a": 6.145, "b": 6.7, "c": 7.012, "alpha": 77.73, "beta": 64.78, "gamma": 79.95}, "sites": [["Mg", "2i", 0.1946, 0.1619, 0.3814], ["Fe", "2i", 0.4091, 0.3073, 0.6968], ["P", "2i", 0.1426, 0.635, 0.195], ["P", "2i", 0.2661, 0.8195, 0.7435], ["O", "2i", 0.0949, 0.9242, 0.6394], ["O", "2i", 0.0954, 0.7547, 0.9871], ["O", "2i", 0.1123, 0.3299, 0.629], ["O", "2i", 0.2169, 0.4137, 0.167], ["O", "2i", 0.3204, 0.7485, 0.2164], ["O", "2i", 0.4041, 0.6287, 0.6467], ["O", "2i", 0.4455, 0.9607, 0.7274]], "relaxed_in": "r²SCAN+U (U = 2.5 eV on Fe)", "starting_structure": "a calculated one from the Materials Project"}, "values": {"band_gap_eV": 4.27, "gap_type": "direct", "least_direct_gap_eV": 4.27, "sizes_of_the_largest_moments_within_atomic_spheres_μB": {"Fe": 3.38}}, "ground_state": {"method": "r²SCAN+U", "program": "dft", "energy_above_hull_meV_per_atom": 31, "band_gap_eV": 3.59, "magnetic_order": "antiferromagnetic"}, "notes_on_the_results": {"notes": ["The remaining notes are on the crystal's structure and ground state.", "The crystal lies 31 meV per atom above another structure of this formula, one from the Materials Project in space group P-1 too but with its atoms arranged differently."]}, "run_times": {"this_property": ["HSE06 single point with band energies (44 atoms, 12 k-points, bands at 7 k-points, spin-polarised): 2.4 min on 16 vCPUs (AMD EPYC)."]}}